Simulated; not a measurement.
{"formula": "TlCl2", "space_group": "I4_1/a", "property": "Seebeck coefficient against doping and temperature", "of": {"carriers": "electrons"}, "method": {"name": "Boltzmann equation at a constant relaxation time, on r²SCAN's bands with spin–orbit coupling and without rVV10", "program": "The DFT code and BoltzTraP2 26.3.1", "known_error": "In our only tests with gaps over 1 eV in r²SCAN, on three oxides and TiCoSb, whose gaps reach 2.2 eV, it fell short of all 14 measured coefficients, typically by a third."}, "notes": ["BoltzTraP2 interpolated the bands from 126 k-points that symmetry leaves distinct, and misses further points near the edges by about 1 meV.", "Each mass is that of one parabolic band with as many electrons and the same conductivity or Seebeck coefficient.", "The values without an axis are for grains of all orientations side by side.", "While one sign of carrier conducts, the coefficient depends on how the relaxation time changes with energy, and not on its length. The second set of values has scattering in proportion to the density of states, which in doped crystals missed measurements by more, nearly always falling short, and sometimes had the wrong sign.", "The highest power factor is sought among the dopings of 10¹⁷ to 10²¹ per cm³ that give the coefficient the carriers' own sign, and leave the Fermi level within 0.5 eV of the gap.", "Doping only moves the Fermi level in the static crystal's bands, which is crude at 10²¹ per cm³. Phonon drag and polarons are left out, and whether the crystal can be so doped or so heated isn't calculated.", "The remaining notes are on the crystal's structure and ground state.", "The gap of a halide in r²SCAN+rVV10 is typically 25 to 35% too narrow, by our tests."], "values": {"net_doping_per_cm3": [1e+18, 1e+19, 1e+20, 1e+21], "seebeck_coefficient_microvolt_per_K": {"300 K": [-643, -445, -252, -86], "600 K": [-713, -515, -317, -121], "900 K": [-742, -543, -345, -144]}, "seebeck_coefficient_with_scattering_by_density_of_states_microvolt_per_K": {"300 K": [-580, -383, -194, -64], "600 K": [-674, -476, -280, -100], "900 K": [-715, -516, -319, -125]}, "seebeck_coefficient_by_axis_microvolt_per_K": {"a": {"300 K": [-646, -448, -256, -89], "600 K": [-716, -517, -320, -122], "900 K": [-743, -544, -346, -144]}, "c": {"300 K": [-633, -435, -241, -72], "600 K": [-704, -506, -308, -116], "900 K": [-738, -539, -341, -143]}}, "conductivity_over_relaxation_time_1e18_per_ohm_m_s": {"300 K": [0.021, 0.21, 2.0, 17], "600 K": [0.017, 0.16, 1.6, 14], "900 K": [0.013, 0.13, 1.3, 11]}, "conductivity_over_relaxation_time_by_axis_1e18_per_ohm_m_s": {"a": {"300 K": [0.024, 0.24, 2.4, 21], "600 K": [0.02, 0.2, 1.9, 17], "900 K": [0.016, 0.16, 1.6, 13]}, "c": {"300 K": [0.014, 0.14, 1.4, 9.9], "600 K": [0.01, 0.1, 0.99, 8.0], "900 K": [0.0078, 0.078, 0.77, 6.5]}}, "fermi_level_above_the_conduction_band_bottom_eV": {"300 K": [-0.13, -0.07, -0.01, 0.09], "600 K": [-0.32, -0.2, -0.08, 0.07], "900 K": [-0.53, -0.35, -0.17, 0.04]}, "conductivity_mass_in_electron_masses": {"300 K": [1.4, 1.4, 1.4, 1.7], "600 K": [1.7, 1.7, 1.7, 2.0], "900 K": [2.1, 2.1, 2.2, 2.5]}, "seebeck_mass_in_electron_masses": {"300 K": [3.2, 3.2, 3.2, 3.0], "600 K": [2.7, 2.7, 2.7, 2.3], "900 K": [2.3, 2.3, 2.2, 1.9]}, "highest_power_factor_over_relaxation_time_1e10_W_per_m_K2_s": {"300 K": 17, "600 K": 25, "900 K": 26}, "doping_at_that_power_factor_per_cm3": {"300 K": 4e+20, "600 K": 5e+20, "900 K": 6e+20}, "seebeck_coefficient_at_that_power_factor_microvolt_per_K": {"300 K": -151, "600 K": -187, "900 K": -195}, "gap_of_these_bands_eV": 2.28}, "structure": {"origin_choice": 2, "cell": {"a": 6.975, "c": 15.058}, "sites": [["Tl", "4a", 0, 0.25, 0.125], ["Tl", "4b", 0, 0.25, 0.625], ["Cl", "16f", 0.1708, 0.0082, 0.2141]], "relaxed_in": "r²SCAN+rVV10", "starting_structure": "a calculated one from the Materials Project"}, "ground_state": {"method": "r²SCAN+rVV10", "program": "dft", "energy_above_hull_meV_per_atom": 12, "magnetic_order": "none"}, "notes_on_the_results": {"notes": ["The bands have a gap of 2.28 eV, against a gap of 2.28 eV without spin–orbit coupling.", "Within 0.3 eV of their bottom, the conduction bands have minima at a point near k = (0.32, 0.28, 1) (4 valleys) and at the zone-boundary point k = (0, 0, 1) (one valley, 0.27 eV higher). Here k is in the reciprocal axes of the conventional cell. Valleys with a barrier of under 15 meV between them count as one."]}, "run_times": {"this_property": ["r²SCAN single point, 2 runs (12 atoms): 6 s (32 k-points) and 11 s (128 k-points) on 4 vCPUs (AMD EPYC).", "r²SCAN single point with band energies, 3 runs (12 atoms, 32 k-points): from 8 s (bands at 30 k-points) to 9 s (bands at 21 k-points) on 4 vCPUs (AMD EPYC), summing to 26 s.", "r²SCAN+SOC single point with band energies, 3 runs (12 atoms, 32 k-points): from 7 s (bands at 3 k-points) to 37 s (bands at 139 k-points) on 16 vCPUs (AMD EPYC), summing to 55 s.", "BoltzTraP2, band interpolation and Boltzmann transport (12 atoms, 12 bands, 126 irreducible k-points): 5 s on 4 vCPUs (AMD EPYC).", "BoltzTraP2, band interpolation and search for valleys (12 atoms, 12 bands, 126 irreducible k-points): 3 s on 4 vCPUs (AMD EPYC).", "Together these used 18 vCPU-minutes."]}}